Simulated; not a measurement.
{"formula": "BaSrAg2Te2F2", "space_group": "P4mm", "property": "refractive index and optical absorption", "method": {"name": "r²SCAN by independent particles, moved to HSE06's gap, without excitons, local fields, phonons or spin–orbit coupling", "program": "dft", "known_error": "In our tests on 54 crystals with direct gaps over 1.2 eV, it missed the refractive index measured below the gap by 3% on average, while Abbe numbers were about a quarter too high, and absorption near the edge was often only half the measured."}, "notes": ["If p, d or f levels of Te form a band edge, spin–orbit coupling mixes them, which can shrink the spread between polarisations.", "The onsets share the error of HSE06's gap. In our tests on 80 compounds of Cu or Ag, HSE06 missed the measured gap by 0.35 eV on average, and was usually too narrow.", "The remaining notes are on the crystal's structure and ground state.", "r²SCAN puts Cu's and Ag's filled d levels too high, so such a compound's gap is typically 0.6 to 1.1 eV too narrow, and can close.", "With spin–orbit coupling a gap in r²SCAN is usually too narrow, so it needn't be nearer the real one than the gap without."], "caution": "Some of these results are doubtful; see the notes after them.", "values": {"refractive_index_at_long_wavelengths": 2.45, "electronic_permittivity": 5.98, "refractive_index_at_589_nm": 2.67, "refractive_index_at_589_nm_by_polarisation": {"across c": 2.7, "along c": 2.6}, "birefringence_at_long_wavelengths": 0.035, "birefringence_at_589_nm": 0.1, "abbe_number": null, "onset_of_direct_absorption_at_1_per_μm_eV": 2.34, "onset_above_band_gap_eV": 0.05, "onset_of_direct_absorption_at_10_per_μm_eV": 3.27, "direct_absorption_at_589_nm_per_μm": 0, "efficiency_of_an_ideal_solar_cell_0.5_μm_thick_by_direct_absorption_percent": 14.9}, "structure": {"cell": {"a": 4.439, "c": 9.715}, "sites": [["Ag", "2c", 0.5, 0, 0], ["Ba", "1a", 0, 0, 0.3634], ["Sr", "1b", 0.5, 0.5, 0.6436], ["Te", "1a", 0, 0, 0.8091], ["Te", "1b", 0.5, 0.5, 0.1925], ["F", "2c", 0.5, 0, 0.5159]], "relaxed_in": "r²SCAN", "starting_structure": "a calculated one from the Open Quantum Materials Database"}, "ground_state": {"method": "r²SCAN", "program": "dft", "energy_above_hull_meV_per_atom": 7, "magnetic_order": "none"}, "notes_on_the_results": {"notes": ["Every transition is moved up by 0.37 eV, which makes the least direct gap 2.29 eV, as in HSE06. That is also its band gap.", "The transition across r²SCAN's least direct gap, at Γ, is allowed: its Kane energy 2|p|²/m is 3.33 eV, as a mean over polarisations (5.0 across c and 0.00 along c). That is summed over the 2 transitions within about 0.03 eV of the lowest.", "Some polarisation reaches 1 per μm at 2.31 eV, and at 3.29 eV all of them do, a spread of 0.98 eV. By axis, it is first reached at 2.31 eV across c and 3.29 eV along c.", "Up to 9 eV, the mean ε₂, smoothed by 0.1 eV, has peaks of 12 at 4.7 eV, 12 at 5.2 eV and 4.7 at 7.7 eV.", "The mean index rises by 0.2063 from 656 to 486 nm, for an Abbe number of 8.1, which doesn't count, since the crystal absorbs at or near those wavelengths.", "Sunlight (AM1.5G) offers 9.1 mA/cm² above the band gap of 2.29 eV, of which a film 500 nm thick on a mirror, with no reflection at its front, absorbs 8.1. With only the radiative loss of a perfect absorber with that gap, a film's efficiency would be 14.9%.", "Spin–orbit coupling, which is left out, narrows the least direct gap by 0.25 eV, and may move the onsets by as much. The absorption at 589 nm could then be much stronger."]}, "run_times": {"this_property": ["HSE06 single point with band energies (8 atoms, 75 k-points, bands at 4 k-points): 24 s on 16 vCPUs (AMD EPYC).", "r²SCAN single point with independent-particle optics (8 atoms, 100 k-points, 50-point k-mesh for the optics, 98 bands, k·p interpolation between the k-points): 39 s on 4 vCPUs (AMD EPYC).", "r²SCAN single point with independent-particle optics (8 atoms, 100 k-points, 1 k-point for the optics, 25 empty bands): 16 s on 4 vCPUs (AMD EPYC).", "Together these used 10 vCPU-minutes."]}}